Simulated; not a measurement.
{"formula": "RbSrZnF6", "space_group": "Imma", "property": "electric field gradients and quadrupole couplings", "method": {"name": "r²SCAN", "program": "dft", "known_error": "In our tests on 74 crystals, none a known magnet or with a U, 83 quadrupole couplings lay typically 10% from the measured ones, but small ones can be far off, and in four salts with nearly degenerate d orbitals Fe's Mössbauer splittings were mostly 1.6 to 3 times too large."}, "notes": ["The gradients are for atoms at rest. Vzz is the tensor's principal value of largest size. A coupling is the size of eQVzz/h, for the isotope's tabulated quadrupole moment Q (Stone, IAEA, INDC(NDS)-0833, 2021). A site's number counts its element's sites in the structure's order.", "The gradients are those of the magnetic state, whose order, uneven filling of the orbitals or slight distortion can give a site a gradient or an asymmetry that the structure's symmetry forbids. Where it makes a site's atoms differ, the largest is given. An NQR line leaves out the hyperfine field of that order, which would split it.", "The remaining notes are on the crystal's structure and ground state.", "r²SCAN can choose the wrong magnetic order, or give one to a crystal that really has none."], "caution": "The crystal's structure or ground state is in some doubt; see the notes after the results.", "values": {"sites": {"Rb": {"Vzz_1e21_V_per_m2": -4.48, "asymmetry": 0.78, "isotope": "87Rb", "quadrupole_coupling_size_MHz": 14.5, "highest_NQR_line_MHz": 7.93}, "Sr": {"Vzz_1e21_V_per_m2": -8.46, "asymmetry": 0.05, "isotope": "87Sr", "quadrupole_coupling_size_MHz": 62.4, "highest_NQR_line_MHz": 10.4}, "Zn": {"Vzz_1e21_V_per_m2": -8.47, "asymmetry": 0.03, "Vzz_axis": "towards a neighbouring F", "isotope": "67Zn", "quadrupole_coupling_size_MHz": 25.0, "highest_NQR_line_MHz": 7.5}, "F1": {"Vzz_1e21_V_per_m2": 4.18, "asymmetry": 0.51}, "F2": {"Vzz_1e21_V_per_m2": 0.54, "asymmetry": 0.61}, "F3": {"Vzz_1e21_V_per_m2": 16.0, "asymmetry": 0.11}}}, "structure": {"cell": {"a": 7.675, "b": 7.781, "c": 9.874}, "sites": [["Rb", "4e", 0, 0.25, 0.5918], ["Sr", "4a", 0, 0, 0], ["Zn", "4c", 0.25, 0.25, 0.25], ["F", "4e", 0, 0.25, 0.1723], ["F", "4e", 0, 0.25, 0.8665], ["F", "16j", 0.2099, 0.0794, 0.3804]], "relaxed_in": "r²SCAN", "starting_structure": "a calculated one from the Alexandria database"}, "ground_state": {"method": "r²SCAN", "program": "dft", "energy_above_hull_meV_per_atom": 25, "magnetic_order": "antiferromagnetic"}, "notes_on_the_results": {"notes": ["Among the atoms of Zn, Vzz lies along 2 different directions.", "The remaining notes are on the crystal's structure and ground state.", "Where a spin is spread over several atoms, as here, the gap in r²SCAN was typically about half of HSE06's in our tests."]}, "run_times": {"this_property": ["r²SCAN single point with electric field gradients (18 atoms, 5×5×5 k-mesh, spin-polarised): 26 s on 16 vCPUs (Intel Xeon)."]}}